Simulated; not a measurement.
{"formula": "Hf2PdCu3", "space_group": "P4mm", "property": "plasma frequency and Fermi velocity", "method": {"name": "r²SCAN", "program": "The DFT code and BoltzTraP2 26.3.1", "known_error": "In our tests on 28 metals, its plasma frequencies missed the measured ones by 13% in the median and were mostly too high, most of all in the magnets Fe and FeSn, at 1.7 and 2.6 times the measured."}, "notes": ["BoltzTraP2 interpolated the bands from 528 irreducible k-points. The sums over the Fermi surface are at 300 K, without spin–orbit coupling. The plasma frequency is Drude's, unscreened. All electrons are taken to have one mean free path λ, which isn't calculated. Correlations that make electrons heavier are left out.", "These are the figures of the magnetic order that is given, and can change much with that order."], "caution": "The crystal's structure or ground state is in some doubt; see the notes after the results.", "values": {"plasma_frequency_eV": 3.42, "rms_fermi_velocity_1e5_m_per_s": 4.58, "resistivity_times_mean_free_path_1e-16_ohm_m2": 21.5, "lowest_plasma_frequency_eV": 1.99, "highest_plasma_frequency_eV": 3.94, "resistivity_times_mean_free_path_along_best_axis_1e-16_ohm_m2": 15.9, "resistivity_times_mean_free_path_along_worst_axis_1e-16_ohm_m2": 73.5, "spin_polarisation_of_current_percent": -21}, "structure": {"cell": {"a": 3.338, "c": 8.297}, "sites": [["Hf", "1a", 0, 0, 0], ["Hf", "1b", 0.5, 0.5, 0.4961], ["Pd", "1a", 0, 0, 0.667], ["Cu", "1a", 0, 0, 0.3217], ["Cu", "1b", 0.5, 0.5, 0.1719], ["Cu", "1b", 0.5, 0.5, 0.8353]], "relaxed_in": "r²SCAN", "starting_structure": "a calculated one from the Open Quantum Materials Database"}, "ground_state": {"method": "r²SCAN", "program": "dft", "energy_above_hull_meV_per_atom": 26, "magnetic_order": "ferromagnetic", "kind_of_order_is_decided_in_this_method": false}, "notes_on_the_results": {"notes": ["The plasma frequency is 3.94 eV in the ab plane and 1.99 along c, with a root mean square of 3.42.", "The resistivity times λ is 15.9 × 10⁻¹⁶ Ω m² in the ab plane and 73.5 along c, with a harmonic mean of 21.5.", "The mean plasma frequency is 2.15 eV for the majority spin and 2.66 eV for the minority spin, which add in squares. In these sums the two spins have 0.19 and 0.14 states per eV and atom, with root-mean-square velocities of 3.78 and 5.50 × 10⁵ m/s. With one relaxation time, the current's spin polarisation is 21%, in favour of the minority spin.", "The remaining notes are on the crystal's structure and ground state.", "The magnetic order is undecided, since a rougher run with opposed spins, which are slight within the atomic spheres, ended near or below parallel spins and wasn't followed up. DFT often gives a metal weak moments that the real one lacks, so this one's may not be real."]}, "run_times": {"this_property": ["r²SCAN single point with band energies (6 atoms, 968 k-points, bands at 90 k-points, spin-polarised): 49 s on 4 vCPUs (AMD EPYC).", "r²SCAN single point with band energies, 4 runs (6 atoms, 968 k-points, spin-polarised): from 27 s (bands at 216 k-points) to 43 s (bands at 528 k-points) on 16 vCPUs (AMD EPYC), summing to 2.1 min.", "BoltzTraP2, band interpolation and Boltzmann transport, 3 runs (6 atoms): from 6 s (8 bands, 90 irreducible k-points) to 9 s (8 bands, 528 irreducible k-points) on 4 vCPUs (Intel Xeon), summing to 22 s.", "Together these used 39 vCPU-minutes."]}}